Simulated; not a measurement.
{"step": "Ir(CH2CHCH2)3* → Ir(CH2CHCH2)2* + CH2CHCH2*", "covered_by": "O*, 12 in the cell, or 7.4 a nm²", "face": "Ir(111)", "about": "Part of a network of reactions for the thermal atomic layer deposition of Ir on itself. The slab was cut from the crystal at rev-vdW-DF2's lattice (a = 3.859 Å), and is 11.1 Å thick, with its lowest 67% of atoms held. In rev-vdW-DF2's tests of this slab with Cl, CO and an adatom, a finer k-mesh than the energies' moved an energy of adsorption by up to 0.02 eV (1.0%), a wider cell (where the site was the same) by 0.05 eV (2.3%), and more held layers by 0.06 eV (2.9%), where the percentages are of those energies' mean size.", "method": "Plane-wave PAW DFT in our DFT code. rev-vdW-DF2 made the structures and vibrations, from starts that learned potentials proposed, and r²SCAN+rVV10, optB88-vdW and RPBE are single points on those structures. optB88-vdW is close kin to rev-vdW-DF2, so their agreement shows little. RPBE has no dispersion, so it binds large fragments too weakly, to the slab and to each other. A star marks what is adsorbed. Energies are electronic, with no zero-point energy unless they say so. PET-MAD ran with D3 dispersion. The slab is Ir150, with its lowest 100 atoms held, in a cell of 1.61 nm² by 32.5 Å, with a dipole correction. Its k-mesh is 2×2 shifted for structures and 3×3 shifted for energies, which are extrapolated from a Gaussian smearing of 0.2 eV. Each energy had a search for lower electronic states. rev-vdW-DF2's also tested for a magnet, and the other methods have spin only where it found one. In a bond or a structure the slab's atoms are marked (s) and the layer's (l), and z is from the slab's highest atom under the layer alone. Atoms count as bonded within 1.22 times the sum of their covalent radii plus 0.1 Å, and hollows of different stacking aren't told apart. Wavenumbers are with the slab held still, so by the reduced mass the stretch of a bond to one of its atoms is too low, by up to about half where that atom is much the lighter. The layer is held still too, so the stretch of a heavy atom's bond to one of its light atoms can be several times too low. The layer's copies are spectators, and whatever the equation names is added to them. Every structure has that same count, which stay whole on the slab but are arranged anew, and its energy is taken against the layer alone, as its own search arranged it, which needn't be the lowest way. What is added can squeeze the spectators into the rest of a small cell, which can cost more than on a wide face at this coverage. Only a metal atom that is added, bare or in a complex, may bond to spectators, and not if one of its ligands is their like. Any other bond to one counts as another species, and so as another step. Whether such a layer would form, or last at a process's temperature, isn't tested here. Each reactant and product is at its lowest found, in a cell of its own with the whole layer. But Ir(CH2CHCH2)3* was sought by landing the free molecule, so a lower form may lie behind a barrier. A path may pass through such a form, and the values still count from the given one.", "the_layer_alone_in_rev-vdW-DF2": {"copies_by_their_bonds": {"O to 3 Ir": 12}}, "search": "The learned potential PET-MAD began 32 scans, tried tops in 64 further arrangements of the spectators, and refined the lowest. DFT tried 2 of its lowest paths, and a lower one may exist. Moves between sites, of the spectators too, are taken to be faster than the step.", "known_errors": ["Against 15 barriers of small molecules on Ru, Rh, Ir and NiAl, derived from measurements (three are those of functionals that match molecular beams, one of them RPBE), the mean absolute error was 0.41 eV (46% of the mean size) in rev-vdW-DF2, 0.50 (55%) in r²SCAN+rVV10, 0.35 (39%) in optB88-vdW and 0.16 (18%) in RPBE. On average rev-vdW-DF2 put the 7 from the gas 0.56 eV (77%) too low, the 5 splittings on the surface 0.29 eV (31%) too low and the 3 recombinations 0.28 eV (22%) too high. In rev-vdW-DF2, 29 differences between them of over 0.2 eV (0.87 on average) were 58% off, and 86% had the right sign. So rev-vdW-DF2 missed our pass mark (0.2 eV and 25%, with differences under 50% off and 85% right in sign). RPBE met it. Trends between faces are barely tested. No measured case had a halogen, a precursor or a large ligand, or was on Mo or a silicide.", "In all 26 whole reactions that were checked against tabulated enthalpies (of metal halides, carbonyls and RuO₄), all four methods put the way from the gaseous precursor to the film too far uphill, by a mean 1.6 to 1.9 eV a molecule (47% to 57% of the mean size). Their spread doesn't show this error, and how it's shared among the steps is unknown.", "That check is of clean faces. Among spectators only two values were checked, water's binding among O on Ru and CO's barrier to burning among O on Rh (with 0.44 of a layer, against the measured 0.5), and the mean absolute error was 0.18 eV (20% of the mean size) in rev-vdW-DF2, 0.33 (37%) in r²SCAN+rVV10, 0.18 (21%) in optB88-vdW and 0.27 (30%) in RPBE. These are too few for a pass.", "A lower arrangement may exist. A fragment that is no step's reactant has seldom had such a start.", "Of 161 random states and tops on covered faces, a search twice as long from another seed found one lower by over 0.1 eV for 29 (18%), by 1.12 eV at most, and only a higher one for 25. It found one for 1 of the 2 that had none.", "In 14 random cases with no spin in the narrower cells, VASP's r²SCAN+rVV10 gave the saddles' heights over their two ends within 0.008 eV of this program's on average (1.0% of their mean size), and 0.04 eV at worst."], "outcome": "The top is a saddle that was converged on DFT's forces, with a negative curvature along its mode. DFT relaxations from its two sides gave the structures before and after it. Those could stop at 0.05 eV/Å, so either may be a shelf and no true minimum.", "top_above_the_reactants_eV": {"covered": {"rev-vdW-DF2": 0.3, "r²SCAN+rVV10": 0.19, "optB88-vdW": 0.36, "RPBE": 0.64, "range": "0.45 eV, 121% of their mean size (0.17 eV without RPBE)"}}, "top_above_the_free_molecule_eV": {"covered": {"rev-vdW-DF2": -0.99, "r²SCAN+rVV10": -1.43, "optB88-vdW": -1.1, "RPBE": 0.9, "range": "2.33 eV, 211% of their mean size (0.44 eV without RPBE)", "signs": "differ, but only by RPBE's"}}, "rates": {"about": "By transition-state theory, at kT/h over the highest in free energy of the top and the two sides, with no tunnelling, diffusion or count of equivalent paths. Where two fragments meet, a constant is per site, and is to be multiplied by both coverages. The adsorbate's atoms vibrate harmonically on a rigid slab, with imaginary modes and those under 50 cm⁻¹ raised to that, which understates the entropy of what is loosely bound. They leave out the layer's own vibrations and the entropy of its arrangements. The products apart have no energy here, so no rise to them is counted.", "°C": [200, 300, 400], "forward": {"rev-vdW-DF2_zero_point_change_to_the_top_eV": -0.04, "rev-vdW-DF2_prefactor_over_the_top_at_300_°C_per_s": "1.7e+12", "log10_rate_constant_per_s": {"rev-vdW-DF2": [9.4, 9.9, 10.3], "r²SCAN+rVV10": [10.6, 10.9, 11.1], "optB88-vdW": [8.8, 9.4, 9.8], "RPBE": [5.8, 7.0, 7.7], "range": [4.8, 3.9, 3.4], "range_without_RPBE": [1.8, 1.5, 1.3]}}, "from_the_gas": {"about": "Of an ideal gas that is trapped at every collision, and then either leaves or takes this step, on 15 sites a nm². It assumes a free way to where the path begins, which may be a ready hole in the layer, so the real chance may be orders of magnitude lower.", "collisions_per_site_and_s_at_10_Pa": [4500.0, 4100.0, 3800.0], "log10_chance_per_collision_if_the_way_in_is_free": {"rev-vdW-DF2": [0.0, 0.0, 0.0], "r²SCAN+rVV10": [0.0, 0.0, 0.0], "optB88-vdW": [0.0, 0.0, 0.0], "RPBE": [-15.9, -14.0, -12.7], "range": [15.9, 14.0, 12.7], "range_without_RPBE": [0.0, 0.0, 0.0]}}}, "in_rev-vdW-DF2": {"apart": {"Ir(CH2CHCH2)3*": "C to 1 Ir"}, "along_the_path": {"before": {"eV_against_the_top_on_the_structures_mesh": -0.12, "parting_Ir1–C23_Å": 2.27, "bonded": "C to 1 Ir (×3)"}, "top": {"eV_against_the_top_on_the_structures_mesh": 0.0, "parting_Ir1–C23_Å": 2.51, "bonded": "C to 1 Ir (×3)"}, "after": {"eV_against_the_top_on_the_structures_mesh": -0.89, "parting_Ir1–C23_Å": 3.72, "bonded": "C to 1 Ir (×3); Ir to a spectator's O"}}, "at_the_top": {"bonds_to_the_slab_Å": {"C18–Ir(s)": [2.15], "C21–Ir(s)": [2.31], "C23–Ir(s)": [2.21]}, "own_bonds_Å": {"Ir1–C2": 2.11, "Ir1–C5": 2.13, "C2–C5": 1.44, "Ir1–C7": 2.17, "C5–C7": 1.42, "Ir1–C10": 2.11, "Ir1–C13": 2.13, "C10–C13": 1.44, "Ir1–C15": 2.19, "C13–C15": 1.41, "C18–C21": 1.48, "C21–C23": 1.42, "Ir1–H24": 1.97}, "bader_charge_e": 0.67, "bader_charges_e": {"Ir1": 0.58, "C2": -0.07, "C5": -0.06, "C7": -0.16, "C10": -0.06, "C13": -0.07, "C15": -0.08, "C18": -0.1, "C21": -0.06, "C23": -0.21}, "work_function_eV": {"the_layer_alone": 6.26, "with_it": 4.23}, "wavenumbers_cm-1": "47i 29 45 52 68 88 117 147 158 169 203 223 312 355 360 388 393 398 428 443 447 525 544 586 740 748 784 791 801 820 884 894 910 931 936 956 961 968 973 987 1004 1011 1015 1032 1057 1149 1163 1171 1204 1206 1210 1306 1367 1376 1397 1415 1443 1446 1456 1471 2624 2970 2993 3001 3004 3026 3041 3045 3060 3067 3088 3098 3099 3101 3112", "to_the_nearest_spectators_Å": ["H22–O(l) 2.30", "H9–O(l) 2.38", "H11–O(l) 2.44"], "structure_Å": "Ir1 0.00 0.00 3.97; C2 0.90 -0.36 5.84; H3 0.92 0.60 6.37; H4 0.56 -1.20 6.44; C5 1.86 -0.62 4.80; H6 2.17 -1.64 4.56; C7 2.12 0.45 3.90; H8 2.14 1.48 4.28; H9 2.69 0.28 2.98; C10 -1.05 -1.83 4.13; H11 -0.81 -2.54 3.33; H12 -1.00 -2.22 5.15; C13 -1.98 -0.77 3.83; H14 -2.45 -0.68 2.84; C15 -2.01 0.28 4.78; H16 -2.51 1.22 4.51; H17 -1.94 0.07 5.84; C18 -1.27 4.07 2.07; H19 -2.25 3.80 2.47; H20 -0.89 5.01 2.48; C21 -0.27 2.98 2.14; H22 0.76 3.23 2.40; C23 -0.66 1.61 2.16; H24 0.14 0.82 2.18; H25 -1.72 1.35 2.23; Ir(s) -1.50 4.33 -0.06; Ir(s) -0.15 2.01 0.04; O(l) 2.68 3.61 1.20; O(l) 4.03 1.25 1.27; O(l) -1.42 -3.61 1.23"}}, "notes": ["Ir(CH2CHCH2)3* is bound differently on the clean face (C to 1 Ir (×2)), so the two faces' values are of unlike states.", "The clean face's top is no saddle.", "The two faces' tops are bound in unlike ways, so their difference includes a change of path.", "In RPBE the reactant lies above the free molecule at this structure, so barriers and rates from that state mean little there."], "doubts": ["The barrier to getting through the layer from the gas has no estimate here, and may be what limits this step."], "run_times": ["a search for a fragment's layers with the learned potential PET-MAD (179 atoms): 2,130 s on 16 vCPUs (AMD EPYC).", "anneals by molecular dynamics, and relaxations with a learned potential, and not DFT (162 atoms): 146 s on one shared H100.", "relaxations with a learned potential, and not DFT (162 atoms): 1 s on one shared H100.", "rev-vdW-DF2 relaxation of a slab in our DFT code, 4 runs (162 atoms): 179 to 242 s each on 16 vCPUs (AMD EPYC).", "a run of our DFT code that needed more memory, 3 runs (162 to 187 atoms): 199 to 365 s each on 16 vCPUs (AMD EPYC).", "rev-vdW-DF2 single point on a slab in our DFT code, with a search for lower electronic states, 3 runs (162 to 187 atoms): 723 to 1,015 s each on 32 vCPUs (AMD EPYC, Intel Xeon).", "a search for a fragment's poses with the learned potential PET-MAD (175 atoms): 2,022 s on 16 vCPUs (AMD EPYC).", "a search for a step's saddles with the learned potential PET-MAD, 2 runs (175 to 187 atoms): 6,974 to 10,496 s each on 16 vCPUs (AMD EPYC, Intel Xeon).", "a search for a fragment's poses among spectators with the learned potential PET-MAD (187 atoms): 929 s on 16 vCPUs (Intel Xeon).", "rev-vdW-DF2 search for a saddle and its ends in our DFT code, with the learned potential PET-MAD choosing the steps (187 atoms): 8,866 s on 16 vCPUs (Intel Xeon).", "r²SCAN+rVV10 single point on a slab in our DFT code, with a search for lower electronic states, 2 runs (162 to 187 atoms): 968 to 1,766 s each on 16 vCPUs (AMD EPYC, Intel Xeon).", "optB88-vdW single point on a slab in our DFT code, with a search for lower electronic states, 2 runs (162 to 187 atoms): 267 to 431 s each on 16 vCPUs (AMD EPYC).", "RPBE single point on a slab in our DFT code, with a search for lower electronic states, 2 runs (162 to 187 atoms): 201 to 293 s each on 16 vCPUs (AMD EPYC).", "rev-vdW-DF2 single point on a slab in our DFT code, with a search for lower electronic states (162 atoms): 91 s on 16 vCPUs (AMD EPYC).", "rev-vdW-DF2 force constants of an adsorbate by finite differences in our DFT code, 5 runs (187 atoms): 1,821 to 4,493 s each on 16 vCPUs (AMD EPYC, Intel Xeon)."]}